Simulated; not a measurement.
{"film": "phosphosilicate glass with one P to eight Si", "guest": "Ca", "charge": "0", "method": "Plane-wave PAW DFT in our DFT code, at Γ, in fixed periodic cells with one added atom of the guest. Many starts were proposed by a learned potential, and r²SCAN found every structure here, with a cutoff of 330 eV, coarse grids and a held total spin. Energies are single points at those structures, with a free spin and the program's search for lower electronic states, in r²SCAN, r²SCAN+rVV10 and PBEsol at 570 eV, and in HSE06 and DD-PBE0 at 510 eV. (The cutoffs are smooth, and the program's warnings quote their upper ends, 10% higher.) Another method may prefer another site, spin or path than r²SCAN's. DD-PBE0 is PBE0 with 1/ε∞ of exact exchange, here 0.46. A full shell with a wide gap was tested for a magnetic state only in r²SCAN. There is no spin–orbit coupling, and no thermal or zero-point term. A cell's highest filled and lowest empty Kohn–Sham levels are given where they lie at the guest, shifted for its images, which can put them outside the gap.", "cells": "The film is modelled by 5 periodic cells, with no surface, which were chosen from 12 for a low energy and a wide gap. Each was built from chosen groups, with no dangling bond, by Wooten, Winer and Weaire's bond switching on our own rough springs, at a chosen 2.2 g/cm³, so its chemistry is assumed, and a deposited film has more defects. The learned potential PET-MAD-S 1.6 then relaxed each, with or without a brief anneal, and kept whichever of 50 or more local disturbances lowered it, and r²SCAN+rVV10 relaxed it to zero stress. This record uses 3 of them.", "check_against_measurements": "This film and charge haven't been checked. In the method's main check, which it missed, singly charged ions' barriers in SiO₂ and As₂Se₃ were about a quarter too low. Six looser comparisons were from 56% too low to 31% too high, and four disputed or doubtful measurements were missed by factors of 2 to 9.", "known_errors": "Cells' barriers scatter by a median 21% of their mean. A missed chain leaves a barrier too high, and a missed site too low. Searched twice as hard from another seed, 11 barriers under 2.8 eV moved by a mean of 7% (37% at worst). Higher ones are usually too high: 11 moved by a mean of 12% (39% at worst), mostly downwards. The RPA, at r²SCAN's structures, differed from 113 full shells' barriers by a mean of 4%, and VASP's r²SCAN from 14 barriers by 1%. In cells four times as large, 9 barriers at charge +1 moved by a mean of 1.4%, and 3 other saddles weren't found again. Real films have rarer and deeper traps, and other defects, than a few small cells do.", "film_alone": {"atoms_in_a_cell": {"Si": 32, "P": 4, "O": 74}, "density_g_per_cm3": 2.31, "r²SCAN_permittivity_at_Γ_as_a_median_of_three_cells": {"static": 4.0, "optical": 2.19}, "gap_at_Γ_eV": {"r²SCAN": 6.0, "r²SCAN+rVV10": 5.88, "PBEsol": 5.3, "HSE06": 7.1, "DD-PBE0": 10.04}}, "definitions": "A cell's barrier is the highest top on the lowest chain of hops found that takes the guest from its lowest site to a site at least 10 Å away, and counts from the lowest site. The search, in r²SCAN, pulled the guest from the low sites in many directions, ran elastic bands between some of them, converged the saddles that mattered, and relaxed to both sides of each. The other methods were run only at the first site and r²SCAN's one or two highest tops, so they can miss their own highest. It's that atom's own barrier, with no field and no other defect. The charge is the whole cell's, and the barrier has no correction for its images. The film's strain energy is that of its atoms as they stand, with the guest taken away, over the untouched film. Its lasting change compares the last site with the first, each emptied and relaxed. Two of the film's atoms count as bonded up to 0.33 Å over their covalent radii's sum, unless both are Si, Ge, B or P and they share two or more N, O or C neighbours. A bond is listed as broken or made only if their distance also changes by over 0.5 Å, and a metal's contacts with metals, Si or Ge aren't listed.", "this_charge's_mean_energy_over_the_stablest_at_mid-gap_eV": {"r²SCAN": 0.0, "HSE06": 0.47}, "mean_barrier_eV": {"r²SCAN": 2.6, "r²SCAN+rVV10": 2.6, "PBEsol": 2.46, "HSE06": 2.67, "DD-PBE0": 2.84}, "methods_spread_percent_of_r²SCAN's": 15, "methods_agree_on_the_cells'_order": false, "rates": {"about": "log₁₀ of the rate a second of such a move, from each method's mean barrier, with an assumed prefactor of 10¹³ a second, no field, and the film and the charge unchanged. An error of 0.2 eV is 1.5 powers of ten at 400 °C.", "100 °C": {"r²SCAN": -22.1, "r²SCAN+rVV10": -22.1, "PBEsol": -20.2, "HSE06": -23.1, "DD-PBE0": -25.4, "r²SCAN's_slowest_and_fastest_cells": [-27.4, -18.5]}, "400 °C": {"r²SCAN": -6.5, "r²SCAN+rVV10": -6.5, "PBEsol": -5.4, "HSE06": -7.0, "DD-PBE0": -8.3, "r²SCAN's_slowest_and_fastest_cells": [-9.4, -4.5]}}, "by_cell": {"cell 1": {"search": "11 paths that a learned potential proposed, 404 pulls (60 of them drawing together atoms of the film that had lost a bond) and 9 bands met 222 sites and 64 converged saddles, in 20,831 force calls, of which the last 7,625 gained little or nothing.", "barrier_eV": {"r²SCAN": 2.99, "r²SCAN+rVV10": 2.96, "PBEsol": 2.88, "HSE06": 3.15, "DD-PBE0": 3.35}, "r²SCAN": {"lowest_site": {"film's_bonds_changed": {"broken": {"P–O": 1}}, "neighbours_Å": "O 2.17, O 2.31, O 2.32, O 2.40, O 2.58, O 2.60", "guest's_Bader_charge_e": 1.64, "cell's_moment_μB": 0, "highest_filled_level": {"over_the_film's_valence_edge_eV": 1.71, "share_on_the_guest": 0.02}, "film's_strain_energy_eV": 6.96, "atoms_within_3.6_Å_of_the_guest_xyz": "O 0.58 -0.65 -1.99; O -2.10 -0.13 -0.94; O 0.02 -1.99 1.19; O 2.10 -0.62 0.97; O 1.88 1.74 -0.26; O -0.42 2.51 0.51; P 1.39 -1.72 1.70; Si 1.05 3.10 0.08; P 0.21 -1.98 -2.63; O 0.03 -3.02 -1.34; P -2.58 -0.94 -2.08; O -2.64 1.84 1.56"}, "highest_top": {"distance_from_the_lowest_site_Å": 3.3, "film's_bonds_changed_since_then": {"broken": {"P–O": 1}, "made": {"P–O": 1}}, "neighbours_Å": "O 2.25, O 2.40, O 2.42, O 2.54, O 2.55", "guest's_Bader_charge_e": 1.7, "cell's_moment_μB": 0, "film's_strain_energy_eV": 8.86, "atoms_within_3.6_Å_of_the_guest_xyz": "O -2.08 -0.45 0.75; O 1.58 -1.31 -1.24; O -0.47 0.19 2.36; O 1.75 1.82 0.24; O 1.69 -1.44 1.25; Si 2.70 -1.53 -0.05; P -2.17 0.87 2.20; O -1.67 -2.74 -0.29; O -0.24 -1.51 -2.97; Si -2.53 -2.01 0.89; Si 0.97 -2.38 -2.36; P 0.50 0.87 3.38; O 3.56 -0.19 -0.02"}, "hops": [{"top_eV": 2.99, "top_is": "the highest point of a pull or a band, as no saddle converged", "neighbours_at_the_top_Å": "O 2.25, O 2.40, O 2.42, O 2.54, O 2.55", "next_site_eV": 1.33, "neighbours_there_Å": "O 2.20, O 2.30, O 2.32", "guest_moves_Å": 2.3, "film's_largest_move_Å": 4.6, "lesser_sites_passed": 11}, {"top_eV": 2.7, "neighbours_at_the_top_Å": "O 2.11, O 2.23, O 2.51, O 2.81, O 2.84", "next_site_eV": 0.77, "neighbours_there_Å": "O 2.16, O 2.31, O 2.35, O 2.61, O 2.67, O 2.91", "guest_moves_Å": 5.9, "film's_largest_move_Å": 2.6, "lesser_sites_passed": 4}, {"top_eV": 2.28, "top_is": "the highest point of a pull or a band, as no saddle converged", "neighbours_at_the_top_Å": "O 2.18, O 2.34, O 2.42, O 2.48, O 2.66, O 2.96", "next_site_eV": 0.95, "neighbours_there_Å": "O 2.14, O 2.31, O 2.33, O 2.57, O 2.68, O 2.75", "guest_moves_Å": 0.1, "film's_largest_move_Å": 1.8}, {"top_eV": 2.64, "neighbours_at_the_top_Å": "O 2.15, O 2.30, O 2.33, O 2.62, O 2.66, O 2.88", "next_site_eV": 1.29, "neighbours_there_Å": "O 2.16, O 2.30, O 2.39, O 2.40, O 2.72, O 2.99", "guest_moves_Å": 0.1, "film's_largest_move_Å": 1.7, "lesser_sites_passed": 3}, {"top_eV": 2.59, "neighbours_at_the_top_Å": "O 2.13, O 2.31, O 2.38, O 2.68, O 2.76, O 2.80, O 2.98", "next_site_eV": 0.68, "neighbours_there_Å": "O 2.15, O 2.30, O 2.51, O 2.56, O 2.66, O 2.69", "guest_moves_Å": 0.6, "film's_largest_move_Å": 1.9}, {"top_eV": 2.87, "neighbours_at_the_top_Å": "O 2.07, O 2.40, O 2.43, O 2.46, O 2.51, O 2.58, O 2.59", "next_site_eV": 2.6, "neighbours_there_Å": "O 2.05, O 2.34, O 2.38, O 2.46, O 2.55, O 2.60", "guest_moves_Å": 4.2, "film's_largest_move_Å": 0.4, "lesser_sites_passed": 3}], "film's_bonds_changed_at_the_end": {"broken": {"Si–O": 1, "P–O": 1}, "made": {"Si–O": 2, "P–O": 2}}, "lasting_change_in_the_film_eV": 0.4}}, "cell 2": {"search": "10 paths that a learned potential proposed, 343 pulls (31 of them drawing together atoms of the film that had lost a bond) and 14 bands met 199 sites and 43 converged saddles, in 17,686 force calls, of which the last 3,704 gained little or nothing.", "barrier_eV": {"r²SCAN": 2.33, "r²SCAN+rVV10": 2.35, "PBEsol": 2.07, "HSE06": 2.35, "DD-PBE0": 2.63}, "r²SCAN": {"lowest_site": {"film's_bonds_changed": {"broken": {"P–O": 1}}, "neighbours_Å": "O 2.10, O 2.19, O 2.48, O 2.49, O 2.62, O 2.67", "guest's_Bader_charge_e": 1.62, "cell's_moment_μB": 0, "highest_filled_level": {"over_the_film's_valence_edge_eV": 1.91, "share_on_the_guest": 0.01}, "film's_strain_energy_eV": 7.04, "atoms_within_3.6_Å_of_the_guest_xyz": "O 0.57 -1.28 1.57; O -2.14 0.38 -0.24; O 1.67 1.62 0.87; O -1.41 -2.01 -0.42; O 1.63 0.21 -2.04; O 1.08 -2.11 -1.21; P -2.84 -0.98 -0.29; Si -0.45 -2.63 -1.54; Si 0.98 -0.70 2.94; Si 2.26 -1.30 -1.95; O 0.48 0.89 3.12; Si 1.10 2.13 2.35; O 0.12 2.22 -2.69; Si 1.66 1.76 -2.57"}, "highest_top": {"distance_from_the_lowest_site_Å": 4.7, "film's_bonds_changed_since_then": {"made": {"P–O": 1}}, "neighbours_Å": "O 2.11, O 2.18, O 2.57, O 2.57", "guest's_Bader_charge_e": 1.64, "cell's_moment_μB": 0, "highest_filled_level": {"over_the_film's_valence_edge_eV": 2.42, "share_on_the_guest": 0.01}, "film's_strain_energy_eV": 8.54, "atoms_within_3.6_Å_of_the_guest_xyz": "O 1.96 0.31 -0.72; O 0.55 -1.58 -1.39; O -0.75 -2.38 0.61; O -2.23 1.01 -0.78; Si 0.06 -2.95 -0.77; O -0.71 2.96 -0.22; P 2.47 -0.72 -1.79; Si -2.16 2.38 0.18; O -2.07 1.91 1.74"}, "hops": [{"top_eV": 1.6, "neighbours_at_the_top_Å": "O 2.16, O 2.22, O 2.39, O 2.42, O 2.57, O 2.74", "next_site_eV": 0.4, "neighbours_there_Å": "O 2.09, O 2.11, O 2.73, O 2.98", "guest_moves_Å": 3.3, "film's_largest_move_Å": 3.0, "lesser_sites_passed": 3}, {"top_eV": 2.33, "neighbours_at_the_top_Å": "O 2.11, O 2.18, O 2.57, O 2.57", "next_site_eV": 0.34, "neighbours_there_Å": "O 2.11, O 2.22, O 2.41, O 2.53", "guest_moves_Å": 2.7, "film's_largest_move_Å": 2.6}, {"top_eV": 2.22, "neighbours_at_the_top_Å": "O 2.15, O 2.29, O 2.46, O 2.48, O 2.57, O 2.69, O 2.88", "next_site_eV": 1.45, "neighbours_there_Å": "O 2.21, O 2.25, O 2.42, O 2.51", "guest_moves_Å": 6.3, "film's_largest_move_Å": 3.7}, {"top_eV": 1.81, "neighbours_at_the_top_Å": "O 2.15, O 2.23, O 2.33, O 2.35, O 2.92", "next_site_eV": 1.22, "neighbours_there_Å": "O 2.25, O 2.33, O 2.36, O 2.46, O 2.80", "guest_moves_Å": 2.2, "film's_largest_move_Å": 1.6, "lesser_sites_passed": 1}, {"top_eV": 1.81, "neighbours_at_the_top_Å": "O 2.23, O 2.39, O 2.73", "next_site_eV": 1.04, "neighbours_there_Å": "O 2.19, O 2.22, O 2.32, O 2.53, O 2.55, O 3.01", "guest_moves_Å": 4.1, "film's_largest_move_Å": 0.6}], "film's_bonds_changed_at_the_end": {"broken": {"Si–O": 2, "P–O": 1}, "made": {"Si–O": 4, "P–O": 1}}, "lasting_change_in_the_film_eV": 4.68}}, "cell 3": {"search": "11 paths that a learned potential proposed, 321 pulls (60 of them drawing together atoms of the film that had lost a bond) and 4 bands met 153 sites and 48 converged saddles, in 15,463 force calls, of which the last 3,762 gained little or nothing.", "barrier_eV": {"r²SCAN": 2.48, "r²SCAN+rVV10": 2.48, "PBEsol": 2.44, "HSE06": 2.51, "DD-PBE0": 2.55}, "r²SCAN": {"lowest_site": {"film's_bonds_changed": {"broken": {"Si–O": 3, "P–O": 1}, "made": {"Si–O": 4}}, "neighbours_Å": "O 2.30, O 2.31, O 2.32, O 2.41, O 2.49, O 2.63", "guest's_Bader_charge_e": 1.67, "cell's_moment_μB": 0, "film's_strain_energy_eV": 7.12, "atoms_within_3.6_Å_of_the_guest_xyz": "O -1.03 0.44 2.01; O -0.28 0.10 -2.29; O 2.11 0.20 -0.93; O -0.35 -2.06 -1.21; O -0.03 2.48 -0.21; O 1.70 1.29 1.53; P -0.36 -1.35 -2.69; Si 1.15 2.72 0.91; O -0.61 -2.96 1.14; P 2.61 1.51 -1.41; O 1.68 -0.98 2.72; Si 0.00 -3.38 -0.31; P -1.06 1.72 2.78; O -2.42 2.30 -0.96; O -0.13 2.80 2.24"}, "highest_top": {"distance_from_the_lowest_site_Å": 7.3, "film's_bonds_changed_since_then": {"broken": {"Si–O": 1}}, "neighbours_Å": "O 2.12, O 2.31, O 2.40, O 2.49, O 2.57, O 2.86, O 2.88", "guest's_Bader_charge_e": 1.64, "cell's_moment_μB": 0, "film's_strain_energy_eV": 7.65, "atoms_within_3.6_Å_of_the_guest_xyz": "O 1.03 1.53 -1.05; O 0.05 1.24 1.94; O 1.89 -1.48 -0.02; O -0.45 -2.30 0.86; O -2.35 -0.99 -0.26; O -0.93 -1.46 -2.27; O -1.88 0.96 -1.96; Si -2.27 -0.62 -1.87; Si 1.00 -2.86 0.27; Si -2.08 -2.41 0.55; O -2.16 0.10 2.43; Si 1.03 2.55 1.78; P 0.80 3.03 -1.06; Si -0.85 0.67 3.21; O -2.43 2.46 0.01; O 0.54 3.40 0.49"}, "hops": [{"top_eV": 1.48, "neighbours_at_the_top_Å": "O 2.20, O 2.21, O 2.56, O 2.59, O 2.71, O 2.75", "next_site_eV": 0.92, "neighbours_there_Å": "O 2.14, O 2.21, O 2.40, O 2.45, O 2.45, O 2.46", "guest_moves_Å": 3.5, "film's_largest_move_Å": 2.7, "lesser_sites_passed": 3}, {"top_eV": 1.9, "neighbours_at_the_top_Å": "O 2.10, O 2.38, O 2.49, O 2.51, O 2.56, O 2.56, O 2.74", "next_site_eV": 1.38, "neighbours_there_Å": "O 2.16, O 2.28, O 2.28, O 2.38, O 2.40, O 2.54, O 2.92", "guest_moves_Å": 4.2, "film's_largest_move_Å": 0.6}, {"top_eV": 2.48, "neighbours_at_the_top_Å": "O 2.12, O 2.31, O 2.40, O 2.49, O 2.57, O 2.86, O 2.88", "next_site_eV": 0.0, "neighbours_there_Å": "O 2.30, O 2.31, O 2.32, O 2.41, O 2.49, O 2.63", "guest_moves_Å": 5.6, "film's_largest_move_Å": 2.9, "lesser_sites_passed": 1}], "film's_bonds_changed_at_the_end": "none", "lasting_change_in_the_film_eV": 0.0}}}, "doubts": ["Some of these results are doubtful; see the notes after them."], "notes_on_the_results": {"doubts": ["The highest top in cell 1 is the highest point of a pull or a band, as no saddle converged, so it's rough.", "In cell 2 the guest leaves the film damaged, so a lower way probably exists, which may be a collective one."]}, "run_times": ["further relaxations at one charge, in r²SCAN at the searches' cutoff, in our DFT code, 3 runs (111 atoms): 1,111 to 3,012 s each on 8 vCPUs (AMD EPYC, AMD EPYC 9755, Intel Xeon).", "a stretch of the search for hops, in r²SCAN at the searches' cutoff, in our DFT code, 14 runs (111 atoms): 8 to 8,344 s each on 16 vCPUs (AMD EPYC, AMD EPYC 9755, Intel Xeon).", "searches for saddles and their ends with a learned potential, and not DFT, 6 runs (111 atoms): 590 to 760 s each on one shared H100.", "saddles from proposed paths, in r²SCAN at the searches' cutoff, in our DFT code, 3 runs (111 atoms): 5,692 to 14,257 s each on 8 vCPUs (Intel Xeon).", "single points in r²SCAN, with the search for lower states, in our DFT code, 11 runs (110 to 111 atoms): 122 to 1,354 s each on 8 vCPUs (AMD EPYC, AMD EPYC 9755, Intel Xeon).", "single points in r²SCAN, then r²SCAN+rVV10, then PBEsol, with the search for lower states, in our DFT code, 8 runs (111 atoms): 63 to 127 s each on 8 vCPUs (AMD EPYC 9755, Intel Xeon).", "single points in HSE06, then DD-PBE0, with the search for lower states, in our DFT code, 8 runs (111 atoms): 15 to 16 s each on one H100.", "relaxations of the film with the guest taken out, in r²SCAN at the searches' cutoff, in our DFT code, 3 runs (110 atoms): 250 to 644 s each on 4 vCPUs (AMD EPYC 9755, Intel Xeon)."]}